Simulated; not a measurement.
{"formula": "Ca3Al2N4", "space_group": "C2/c", "property": "lattice thermal conductivity", "of": {"temperature_K": 300}, "method": {"name": "the phonons' Boltzmann equation with three-phonon, four-phonon and isotope scattering, and wave-like tunnelling between branches, on forces from r²SCAN", "program": "The DFT code, phono3py 4.13 and FourPhonon 1.3, with our own scripts for the force constants", "known_error": "In our test of r²SCAN near 300 K on 44 crystals that are bonded in three dimensions, it lay typically 13% above single crystals' measured values and 50% above polycrystals', and one in ten was off by a factor of 2."}, "notes": ["The conductivity is a mean over directions, for the perfect lattice as it is at 0 K, whether or not that survives to this temperature.", "The force constants were fitted to the forces in 78 randomly displaced supercells, with Born charges found by perturbation theory with r²SCAN.", "The strongest bonds set the cubic forces' share, which says little of a loosely held atom.", "The carriers' medians are weighted by the heat that each mode carries, and that of the free path needn't be the product of the other two. These medians follow whichever modes still carry the heat, so more scattering can raise them.", "Branches are counted from the lowest at each wavevector.", "The phonons' mesh has 350 wavevectors, and a listed mode's share of the heat is that of all its equivalent wavevectors together. The modes nearest Γ also stand for the longer waves that the mesh misses, so their shares, and those of the lowest frequencies, depend on the mesh.", "Tunnelling between branches is in the conductivity, and is left out of the shares of the heat and of the medians.", "The grains' walls are taken to scatter every phonon. The values by axis within one grain have the bulk crystal's tunnelling.", "An element's sites are numbered in the order in which the structure lists them.", "Wavevectors q are in the reciprocal axes of the conventional cell.", "The remaining notes are on the crystal's structure and ground state.", "The gap in r²SCAN is typically 20 to 30% too narrow, by our tests."], "values": {"conductivity_W_per_m_K": 5.8, "conductivity_by_axis_W_per_m_K": {"a": 5.5, "b": 5.5, "c": 6.3}, "principal_conductivities_W_per_m_K": [5.2, 5.5, 6.6], "isotopically_pure_conductivity_W_per_m_K": 5.8, "conductivity_in_100_nm_grains_W_per_m_K": 4.0, "conductivity_by_axis_within_one_100_nm_grain_W_per_m_K": {"a": 3.7, "b": 4.0, "c": 4.3}, "frequency_below_which_heat_is_carried_in_100_nm_grains_cm-1": {"50%": 100, "90%": 369}, "percent_of_heat_by_the_lowest_three_branches_in_100_nm_grains": 57, "lattice_thermal_diffusivity_mm2_per_s": 2.5, "isochoric_heat_capacity_MJ_per_m3_K": 2.34, "heat_carriers": {"median_free_path_nm": 42, "median_speed_km_per_s": 4.7, "median_lifetime_ps": 8.0, "percent_of_heat_capacity_that_carries_half_the_heat": 0.46}, "frequency_below_which_heat_is_carried_cm-1": {"50%": 84, "90%": 273}, "percent_of_heat_by_frequency_cm-1": {"0 to 50": 23, "50 to 100": 43, "100 to 150": 10, "150 to 200": 9, "200 to 250": 5, "250 to 300": 2, "300 to 350": 2, "350 to 400": 2, "400 to 450": 1, "over 450": 5}, "percent_of_heat_by_branch": {"1": 18, "2": 32, "3": 21, "4": 1, "5": 2, "6": 2, "7 to 54": 25}, "modes_that_carry_the_most_heat": [{"branch": 2, "at": "q = (1/5, 0, 0)", "equivalent_wavevectors": 2, "frequency_cm-1": 32, "speed_km_per_s": 5.5, "lifetime_ps": 56, "percent_of_heat": 4.5}, {"branch": 2, "at": "q = (0, 1/5, 0)", "equivalent_wavevectors": 2, "frequency_cm-1": 48, "speed_km_per_s": 5.7, "lifetime_ps": 36, "percent_of_heat": 4.5}, {"branch": 3, "at": "q = (0, 0, 1/7)", "equivalent_wavevectors": 2, "frequency_cm-1": 67, "speed_km_per_s": 7.2, "lifetime_ps": 16, "percent_of_heat": 3.4}, {"branch": 1, "at": "q = (0, 0, 1/7)", "equivalent_wavevectors": 2, "frequency_cm-1": 43, "speed_km_per_s": 5.5, "lifetime_ps": 28, "percent_of_heat": 3.4}, {"branch": 2, "at": "q = (0, 0, 1/7)", "equivalent_wavevectors": 2, "frequency_cm-1": 45, "speed_km_per_s": 5.2, "lifetime_ps": 29, "percent_of_heat": 3.2}, {"branch": 3, "at": "q = (1/5, 0, 0)", "equivalent_wavevectors": 2, "frequency_cm-1": 52, "speed_km_per_s": 8.2, "lifetime_ps": 18, "percent_of_heat": 3.1}, {"branch": 3, "at": "q = (0, 1/5, 1/7)", "equivalent_wavevectors": 4, "frequency_cm-1": 99, "speed_km_per_s": 7.8, "lifetime_ps": 8.0, "percent_of_heat": 3.1}, {"branch": 3, "at": "q = (0, 1/5, 0)", "equivalent_wavevectors": 2, "frequency_cm-1": 67, "speed_km_per_s": 7.9, "lifetime_ps": 11, "percent_of_heat": 2.6}], "heat_capacity_weighted_anharmonic_linewidth_percent_of_frequency": 1.8, "cubic_forces_at_classical_thermal_displacements_percent_of_harmonic": 14, "four_phonon_percent_of_heat_carrying_phonons_scattering": 9, "tunnelling_percent_of_conductivity": 10}, "structure": {"cell": {"a": 10.553, "b": 8.23, "c": 5.495, "beta": 92.14}, "sites": [["Ca", "4e", 0, 0.1014, 0.25], ["Ca", "8f", 0.1157, 0.362, 0.546], ["Al", "8f", 0.2047, 0.1187, 0.912], ["N", "8f", 0.1221, 0.319, 0.0194], ["N", "8f", 0.1632, 0.0734, 0.5817]], "relaxed_in": "r²SCAN", "starting_structure": "a measured one from the Crystallography Open Database"}, "ground_state": {"method": "r²SCAN", "program": "dft", "energy_above_hull_meV_per_atom": 0, "magnetic_order": "none"}, "notes_on_the_results": {"notes": ["The direction of the lowest principal value lies 24° from a.", "The conductivity would be 9% higher without four-phonon scattering, and unchanged in the relaxation-time approximation.", "Our own correction for the longest sound waves, which phono3py's mesh samples poorly, gives 17% of the conductivity.", "Tunnelling isn't calculated again for the mean values without four-phonon scattering, with one isotope of each element and in grains, but is held at 0.57 W/(m K).", "By the fitted force constants, the lowest optical mode at Γ is 127 cm⁻¹, moving the atoms mostly along c, with 97% of its kinetic energy on Ca (84% on Ca2 and 14% on Ca1); and the lowest mode of the waves that double the cell, at q = (1, 0, 1/2), is 91 cm⁻¹, with 84% of its kinetic energy on Ca (73% on Ca2 and 11% on Ca1).", "A separate calculation of its harmonic spectrum, by frozen waves, found no imaginary mode at its own wavevectors."]}, "run_times": {"this_property": ["Drawing of randomly displaced supercells: 2 s on 4 vCPUs (AMD EPYC).", "r²SCAN single point, 70 runs: from 6 s (54 atoms, 2×2×2 k-mesh) to 22 s (90 atoms, 2×2×2 k-mesh) on 16 vCPUs, summing to 13 min.", "r²SCAN single point, 12 runs: from 14 s (54 atoms, 4 k-points) to 22 s (90 atoms, 2 k-points) on 4 vCPUs (AMD EPYC), summing to 3.7 min.", "r²SCAN DFPT permittivity and Born charges with their ground state (18 atoms, 72 k-points, further k-points of its own for the field's response): 42 s on 4 vCPUs (Intel Xeon 6975P-C).", "phono3py and FourPhonon, phonon Boltzmann transport with three-phonon scattering and randomly sampled four-phonon processes, after a fit of force constants to given forces (18 atoms, 350 three-phonon q-points): 4.7 min on 16 vCPUs (AMD EPYC).", "Together these used 5.0 vCPU-hours."]}}